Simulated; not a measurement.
{"formula": "HfO2", "space_group": "Pca2_1", "property": "Seebeck coefficient against doping and temperature", "of": {"carriers": "holes"}, "method": {"name": "Boltzmann equation at a constant relaxation time, on r²SCAN's bands with spin–orbit coupling", "program": "The DFT code and BoltzTraP2 26.3.1", "known_error": "In our only tests with gaps over 1 eV in r²SCAN, on three oxides and TiCoSb, whose gaps reach 2.2 eV, it fell short of all 14 measured coefficients, typically by a third."}, "notes": ["BoltzTraP2 interpolated the bands from 338 k-points that symmetry leaves distinct, and misses further points near the edges by about 3 meV.", "Each mass is that of one parabolic band with as many holes and the same conductivity or Seebeck coefficient.", "The values without an axis are for grains of all orientations side by side.", "While one sign of carrier conducts, the coefficient depends on how the relaxation time changes with energy, and not on its length. The second set of values has scattering in proportion to the density of states, which in doped crystals missed measurements by more, nearly always falling short, and sometimes had the wrong sign.", "Doping only moves the Fermi level in the static crystal's bands, which is crude at 10²¹ per cm³. Phonon drag and polarons are left out, and whether the crystal can be so doped or so heated isn't calculated.", "The remaining notes are on the crystal's structure and ground state.", "The gap in r²SCAN is typically 20 to 30% too narrow, by our tests."], "caution": "Some of these results are doubtful; see the notes after them.", "values": {"net_doping_per_cm3": [1e+18, 1e+19, 1e+20, 1e+21], "seebeck_coefficient_microvolt_per_K": {"300 K": [632, 436, 250, 118], "600 K": [769, 571, 376, 200], "900 K": [835, 637, 440, 250]}, "seebeck_coefficient_with_scattering_by_density_of_states_microvolt_per_K": {"300 K": [541, 344, 157, 35], "600 K": [660, 462, 268, 104], "900 K": [737, 539, 342, 162]}, "seebeck_coefficient_by_axis_microvolt_per_K": {"a": {"300 K": [639, 442, 257, 125], "600 K": [776, 578, 383, 204], "900 K": [834, 635, 438, 246]}, "b": {"300 K": [618, 421, 232, 94], "600 K": [776, 579, 385, 226], "900 K": [884, 686, 490, 307]}, "c": {"300 K": [624, 427, 241, 108], "600 K": [745, 547, 352, 172], "900 K": [811, 613, 416, 227]}}, "conductivity_over_relaxation_time_1e18_per_ohm_m_s": {"300 K": [0.013, 0.13, 1.3, 10], "600 K": [0.0099, 0.099, 0.98, 8.9], "900 K": [0.0081, 0.081, 0.81, 7.6]}, "conductivity_over_relaxation_time_by_axis_1e18_per_ohm_m_s": {"a": {"300 K": [0.024, 0.24, 2.4, 21], "600 K": [0.02, 0.2, 2.0, 18], "900 K": [0.016, 0.16, 1.6, 16]}, "b": {"300 K": [0.0045, 0.045, 0.43, 2.9], "600 K": [0.0031, 0.031, 0.3, 2.7], "900 K": [0.0029, 0.029, 0.29, 2.8]}, "c": {"300 K": [0.01, 0.1, 0.98, 7.5], "600 K": [0.0069, 0.069, 0.68, 5.8], "900 K": [0.005, 0.05, 0.5, 4.5]}}, "fermi_level_below_the_valence_band_top_eV": {"300 K": [-0.12, -0.06, 0.0, 0.1], "600 K": [-0.32, -0.2, -0.08, 0.06], "900 K": [-0.55, -0.37, -0.19, 0.0]}, "conductivity_mass_in_electron_masses": {"300 K": [2.2, 2.2, 2.2, 2.7], "600 K": [2.8, 2.8, 2.9, 3.2], "900 K": [3.5, 3.5, 3.5, 3.7]}, "seebeck_mass_in_electron_masses": {"300 K": [2.9, 3.0, 3.2, 4.4], "600 K": [4.2, 4.2, 4.3, 4.8], "900 K": [4.7, 4.7, 4.7, 4.9]}, "highest_power_factor_over_relaxation_time_1e10_W_per_m_K2_s": {"300 K": 14, "600 K": 35, "900 K": 48}, "doping_at_that_power_factor_per_cm3": {"300 K": 1e+21, "600 K": 1e+21, "900 K": 1e+21}, "seebeck_coefficient_at_that_power_factor_microvolt_per_K": {"300 K": 118, "600 K": 200, "900 K": 250}, "gap_of_these_bands_eV": 4.89}, "structure": {"cell": {"a": 5.247, "b": 5.03, "c": 5.059}, "sites": [["Hf", "4a", 0.0325, 0.233, 0], ["O", "4a", 0.133, 0.43, 0.3604], ["O", "4a", 0.2321, 0.9612, 0.7499]], "relaxed_in": "r²SCAN", "starting_structure": "a calculated one from the Materials Project"}, "ground_state": {"method": "r²SCAN", "program": "dft", "energy_above_hull_meV_per_atom": 20, "magnetic_order": "none"}, "notes_on_the_results": {"notes": ["The bands have a gap of 4.89 eV, against a gap of 4.94 eV without spin–orbit coupling.", "Within 0.3 eV of their top, the valence bands have maxima at Γ (one valley), at Γ (one valley, 0.06 eV lower), at a point near k = (0, 0.4, 0) (2 valleys, 0.16 eV lower) and at Γ (one valley, 0.19 eV lower). Here k is in the reciprocal axes of the conventional cell. Valleys with a barrier of under 15 meV between them count as one.", "The highest power factor is sought among the dopings of 10¹⁷ to 10²¹ per cm³ that give the coefficient the carriers' own sign, and leave the Fermi level within 0.5 eV of the gap. At 300, 600 and 900 K it is still rising at one of those limits.", "The remaining notes are on the crystal's structure and ground state.", "The crystal lies 20 meV per atom above another structure of this formula, a measured one (COD 1528988) in space group P2_1/c."]}, "run_times": {"this_property": ["r²SCAN+SOC single point with band energies, 4 runs (12 atoms, 96 k-points): from 34 s (bands at 63 k-points) to 60 s (bands at 126 k-points) on 16 vCPUs (AMD EPYC), summing to 3.1 min.", "BoltzTraP2, band interpolation and Boltzmann transport (12 atoms, 26 bands, 338 irreducible k-points): 12 s on 4 vCPUs (AMD EPYC).", "BoltzTraP2, band interpolation and search for valleys (12 atoms, 26 bands, 338 irreducible k-points): 5 s on 4 vCPUs (AMD EPYC).", "Together these used 51 vCPU-minutes."]}}